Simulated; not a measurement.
{"material": "amorphous Ge₂₆S₇₄", "nominal_atomic_percent": {"Ge": 26.0, "S": 74.0}, "how_its_cells_were_made": "A learned potential (a NEP) cooled 6 melts of about 100 atoms (starting temperature 1200 K) at 0.7 K/ps, under 0.3 GPa, and another, PET-MAD, annealed them. VASP, in r²SCAN+rVV10 without spin, then relaxed each glass's atoms and volume at 0 K. The melts were cooled under a load, which was chosen to bring six trial glasses near their measured densities. So fast a quench leaves more disorder than a real glass has, and the composition may really crystallise or unmix.", "cell": "Number 4 of 6. One cell's values scatter about the glass's.", "atoms_in_the_cell": {"Ge": 26, "S": 74}, "structure": {"method": "A learned potential's quench, last relaxed in r²SCAN+rVV10 by our DFT code.", "cubic_cell_side_angstrom": 14.104, "positions_angstrom": {"Ge": [[2.65, 3.18, 8.76], [9.67, 0.53, 4.76], [9.23, 1.74, 11.71], [6.46, 7.73, 13.98], [10.69, 2.94, 2.45], [2.25, 9.02, 7.97], [9.67, 8.8, 0.85], [3.02, 3.24, 0.9], [10.54, 9.92, 6.57], [12.16, 13.82, 12.42], [0.24, 13.43, 9.85], [11.51, 6.54, 7.3], [8.15, 5.72, 7.03], [3.0, 6.49, 9.24], [6.71, 13.64, 13.23], [8.31, 12.41, 5.98], [0.04, 7.98, 5.57], [12.84, 0.38, 3.4], [9.08, 3.0, 9.1], [5.42, 5.17, 1.94], [2.7, 12.44, 8.6], [7.08, 9.29, 6.28], [3.76, 13.83, 0.76], [8.8, 5.54, 1.12], [11.56, 10.78, 14.0], [0.41, 12.55, 0.61]], "S": [[9.09, 2.51, 3.94], [0.08, 4.35, 13.98], [7.54, 3.64, 7.64], [10.33, 6.95, 1.87], [8.35, 7.23, 8.7], [10.57, 9.09, 12.92], [12.09, 10.61, 5.11], [13.72, 7.34, 1.57], [3.65, 3.6, 6.77], [5.07, 5.75, 9.72], [12.25, 4.4, 3.12], [11.45, 1.8, 12.14], [8.14, 1.21, 13.58], [12.45, 12.55, 10.6], [2.13, 12.61, 10.76], [9.03, 8.95, 5.28], [1.73, 7.42, 4.15], [4.31, 2.57, 10.17], [6.14, 6.11, 6.05], [4.66, 7.04, 0.99], [7.51, 9.24, 1.11], [7.43, 5.32, 2.85], [13.05, 3.3, 4.68], [5.69, 8.35, 11.97], [9.01, 12.68, 3.87], [6.8, 8.55, 8.39], [9.93, 3.74, 0.51], [10.05, 5.7, 5.82], [10.63, 12.75, 13.58], [8.83, 3.86, 11.15], [2.4, 1.21, 1.66], [5.71, 11.45, 10.91], [11.8, 0.16, 5.37], [12.42, 8.73, 4.34], [5.22, 3.4, 0.58], [13.76, 10.67, 13.75], [1.55, 4.89, 9.65], [4.83, 10.22, 12.25], [4.52, 0.4, 6.35], [3.77, 10.64, 7.91], [14.08, 6.43, 13.87], [7.47, 12.22, 11.67], [3.14, 1.82, 5.83], [0.48, 9.73, 6.88], [9.68, 11.67, 7.6], [4.62, 0.28, 12.88], [10.74, 10.4, 1.93], [2.34, 4.71, 2.46], [1.23, 8.36, 2.4], [3.15, 7.18, 7.11], [6.0, 7.84, 4.94], [11.22, 3.43, 8.5], [0.66, 12.75, 7.76], [11.46, 8.62, 8.11], [2.06, 8.33, 10.1], [4.04, 4.74, 3.64], [4.27, 14.06, 8.34], [14.05, 1.56, 9.83], [13.71, 12.53, 2.73], [2.56, 11.94, 0.65], [5.47, 13.68, 2.18], [7.83, 6.1, 13.31], [1.87, 3.79, 13.16], [0.96, 1.89, 8.08], [4.61, 4.36, 11.15], [6.62, 12.43, 1.01], [11.26, 5.37, 9.21], [0.26, 1.98, 3.83], [8.26, 0.47, 6.5], [13.56, 6.07, 6.56], [14.1, 0.23, 13.45], [6.35, 11.38, 6.0], [11.45, 0.98, 1.77], [8.81, 0.84, 9.71]]}}, "density": {"method": "The volume that VASP's r²SCAN+rVV10 gave after the learned potential's quench.", "known_error": "It was about 4% under the measured density in 32 chalcogenide glasses and films.", "g_per_cm3": 2.52}, "thermal_conductivity": {"method": "Calculated by the harmonic theory of Allen and Feldman, in r²SCAN+rVV10 without spin, by our plane-wave PAW DFT code. That relaxed the cell's atoms again at its volume, to 0.003 eV/Å, and found its force constants by perturbation theory, at 300 eV and Γ. They were interpolated to 4×4×4 wavevectors, with the long-ranged forces of the Born charges. A mode's diffusivity sums its couplings to the others by the heat flux, and we gave that sum's delta function a Gaussian's standard deviation of 0.62 meV, which is four spacings of the lower half of the modes. The modes have Bose–Einstein statistics, and the structure is frozen at every temperature. Anharmonicity, the long free paths of sound waves, any electrons' heat and a film's interfaces are left out.", "known_error": "It usually reads low, and it failed its check on changes. For about 35 chalcogenide glasses and films at room temperature, it gave a median of about 0.75 of the measured value, and 0.6 to 1.15 for eight in ten. Most bulk selenides read about 0.7, as did Ge₂Sb₂Te₅, the best-measured film, while one laboratory's films and two Te-rich glasses mostly read high. It followed the changes among bulk Ge–Ga–Se glasses, but among like tellurides it did worse than assuming none. Other temperatures are unchecked, and many such glasses soften or crystallise below 600 K.", "at_300_k_w_per_m_k": 0.189, "along_x_y_and_z_at_300_k_w_per_m_k": [0.177, 0.269, 0.12], "by_temperature_w_per_m_k": {"100 K": 0.151, "150 K": 0.169, "200 K": 0.179, "250 K": 0.185, "300 K": 0.189, "400 K": 0.193, "500 K": 0.195, "600 K": 0.196}}, "dielectric_response": {"method": "Perturbation theory in r²SCAN+rVV10 by our DFT code, on one shifted k-point, with the ions' part from the harmonic modes at Γ. One soft mode can dominate that part in a cell.", "known_error": "These weren't checked against measurements, and defect levels in a quenched cell's gap can inflate them. In 99 chalcogenide cells the electronic constant was a median 6% above that of a method in VASP, and the static one 9%.", "electronic_dielectric_constant": 4.34, "static_dielectric_constant": 5.61, "mean_born_charges_e": {"Ge": 2.45, "S": -0.86}}, "run_times": ["r²SCAN+rVV10 relaxation, perturbation theory with a field and Allen–Feldman sums in our DFT code (100 atoms): 579 s on 16 vCPUs (AMD EPYC)."]}